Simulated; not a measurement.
{"formula": "Sc3GaO6", "space_group": "R-3", "property": "point defect", "of": {"defect": "F on O's site", "site": ["O", "18f", 0.0253, 0.2077, 0.4006]}, "method": {"name": "HSE06 supercell at one k-point, with the atoms held where r²SCAN left them after a search in PBEsol, and corrected for its size", "program": "VASP 6.6.1, with our DFT code for the band gap and the permittivities, and pydefect 0.10.1 for the correction", "known_error": "Twenty donors' levels were 0.13 eV from measured ones on average, but the eight deeper than 0.1 eV were 0.3 off and the worst 1.2."}, "notes": ["Only the nearest neighbours are listed, so longer bonds may be left out.", "The remaining notes are on the crystal's structure and ground state.", "The gap in r²SCAN is typically 20 to 30% too narrow, by our tests."], "caution": "Some of these results are doubtful; see the notes after them.", "structure": {"cell": {"a": 8.773, "c": 10.228}, "sites": [["Sc", "18f", 0.0421, 0.2673, 0.2057], ["Ga", "3a", 0, 0, 0], ["Ga", "3b", 0, 0, 0.5], ["O", "18f", 0.0253, 0.2077, 0.4006], ["O", "18f", 0.0272, 0.1867, 0.8791]], "relaxed_in": "r²SCAN", "starting_structure": "a calculated one from the Alexandria database"}, "values": {"host_band_gap_eV": 6.26, "stable_charges": null, "transition_levels": null}, "ground_state": {"method": "r²SCAN", "program": "our DFT code", "energy_above_hull_meV_per_atom": 11, "magnetic_order": "none"}, "notes_on_the_results": {"notes": ["Charges from +1 to −3 were calculated, in a supercell of 80 atoms whose images lie 10.2 Å apart. There, at one mean-value k-point, away from Γ, VASP relaxed 20 defect structures with PBEsol, and then, with r²SCAN, the best at each charge that the defect held. A relaxation stops, often at its first step in the second functional, once it is predicted to gain under 4 meV more in the first or 8 meV in the second, and that gain is counted. One that runs out of steps may have up to 50 meV left. The size correction (after Kumagai and Oba) uses a static permittivity of 12.9 to 14.4 by axis. Of two sites it is on the one that is lowest at a charge of +1, by 0.06 eV in PBEsol. Its other charges were started only there, and on another site its levels may differ.", "VASP then ran HSE06 on five of the defect's structures and on the perfect cell, with the atoms held. Those are the states that were stable in r²SCAN or might become so, and the hybrid hasn't tested any other charge. The valence-band top is the perfect cell's highest level, moved by r²SCAN's step from its k-point to the true top, and the gap of 6.3 eV is HSE06's by our DFT code.", "The study in r²SCAN has these doubts. The closed shell at a charge of −1 came out unstable beside a stable open one, from whose structure it wasn't started. So a lower form or spin of it may have been missed, and its energy and levels aren't settled. A charge more negative than −1 would be unusual for this defect, and isn't counted. Its last electrons may be trapped on the host's atoms beside it. Whether a charge more negative than −1 is stable isn't known, since that turns on an energy that this method can't give. The hybrid ran only on its structures, so a level beside a charge of −1 and −2 isn't settled here either.", "As the Fermi level rises through the gap, the defect's charge seems to go from +1 to −2, then −3. (+1/−2) isn't settled, and came out 5.55 eV above the valence-band top and 0.71 eV below the conduction-band bottom. It takes more than one electron at once (negative U), and there the charge 0 lies 0.48 eV higher and −1 lies 0.07 eV higher. (−2/−3) isn't settled, and came out 5.88 eV above the valence-band top and 0.38 eV below the conduction-band bottom.", "Counting from the valence-band top, the study from r²SCAN's energies, in the same gap, has (+1/−2) at 5.39 eV; (−2/−3) at 5.71 eV. Not all of that study's levels are settled.", "At a charge of +1, it has 3 Sc at 2.13 to 2.32 Å and 1 Ga at 2.19 Å, where O had 1 Ga at 2.00 Å and 3 Sc at 2.05 to 2.18 Å. At a charge of −2, with one unpaired electron and 71% of the atoms' spin on three Sc and one Ga, it has 3 Sc at 2.01 to 2.26 Å and 2 O at 2.33 to 2.44 Å, where O had 1 Ga at 2.00 Å and 3 Sc at 2.05 to 2.18 Å (of which 1 Ga is now 2.84 Å away), and lies 1.4 Å off the site, and one Ga atom has moved 0.8 Å towards the defect's site. At a charge of −3, it has 3 Sc at 2.06 to 2.25 Å and 3 O at 2.35 to 2.45 Å, where O had 1 Ga at 2.00 Å and 3 Sc at 2.05 to 2.18 Å (of which 1 Ga is now 2.82 Å away), and lies 1.4 Å off the site, and one Ga atom has moved 1.0 Å off its site.", "HSE06 often makes so wide a gap too narrow, by a few tenths of an eV or, in the widest, by over 2 eV, so levels may lie further from one edge or both than is given, and one just inside the true gap may be missed.", "The remaining notes are on the crystal's structure and ground state.", "Learned potentials relaxed some other structures of this formula and put them higher, and DFT didn't calculate them, so one may still be lower."]}, "run_times": {"this_property": ["Our DFT code, r²SCAN single point (20 atoms, 54 k-points): 9 s on 4 vCPUs (Intel Xeon Platinum 8259CL).", "Our DFT code, HSE06 single point with band energies (20 atoms, 3×3×3 k-mesh, bands at 4 k-points): 95 s on 16 vCPUs (Intel Xeon).", "Our DFT code, r²SCAN single point with band energies (20 atoms, 81 k-points, bands at 4 k-points): 8 s on 4 vCPUs (Intel Xeon 6975P-C).", "Our DFT code, r²SCAN DFPT Γ-point phonons, permittivity and Born charges with their ground state (20 atoms, 54 k-points, further k-points of its own for the field's response): 75 s on 4 vCPUs (AMD EPYC 9R45).", "pydefect, finite-size charge corrections, 32 runs: 2 to 4 s each on 4 vCPUs, summing to 82 s.", "Its runs, timed or not, include those on the perfect crystal, and the semilocal search for the defect's structures."]}}